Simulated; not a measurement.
{"material": "amorphous SiO₂/largely crystalline HfO₂ with an oxide layer of 75% P and 25% Po", "family": "dipole layers between amorphous silica and largely crystalline hafnia", "design": {"dopant": "P", "codopant": "Po", "share": 25}, "added_cations_1e14_per_cm2": {"P": 5.44, "Po": 1.81}, "method": "Learned potentials made this structure. NEP89 quenched the two films, and PET-MAD relaxed them, and then, with every mass set to 25 u, melted the middle of the stack at 5000 K, held it at 3200 K for 4.5 ps, cooled it to 1400 K in 9 ps and then to 100 K, and relaxed it. r²SCAN at 500 eV (PAW, Γ point, dipole correction) then relaxed it for up to 12 steps, towards 0.12 eV/Å. Atoms tagged 0 stayed where the potentials put them, and those tagged 2 moved as one body. The undoped stacks' and crystalline oxides' values were calculated beforehand in the DFT code, with the same PAW files. A threshold shift is the vacuum step of a blank, which is the same stack with a layer of HfO₂, less this stack's. In trials with P alone, no chain of bonds joined the silica to the hafnia in 3 of 16 cells. The shift of such a cell is that of two separate faces with the oxide between them, and not of a bonded gate stack.", "check_against_measurements": "This method missed its check: for six elements, differences between mean shifts were 0.32 V off, where 0.25 was allowed and predicting no change gives 0.44. That supports a large change's direction, and not its size. The other quantities are unchecked. No measured shift was compared for P. No measured shift was compared for Po.", "limits": "There is no silicon channel, gate metal or fixed charge, and the layer was put at the interface by hand. The potentials have no explicit long-range electrostatics. PET-MAD's energies favour large dipoles more than r²SCAN's do, so it probably exaggerates differences between layers. The slab's free faces can set its gap. The melt's height is fixed by an assumed volume for each oxide, which the added thickness mostly repeats.", "note": "This is one small glass. Its step scatters from glass to glass by 0.6 to 1.2 V, depending on the layer, so only the mean of many is a prediction. A state's shares are as the DFT code divides it among the atoms, and another division would give other shares.", "zero_of_the_shifts": "The blank only adds HfO₂ to HfO₂, which should shift nothing, yet its vacuum step lies 0.26 ± 0.05 V from that of the stack with no layer, for an unknown cause. So the zero of these shifts is unsure by about that much, and those from the blank were mostly more negative than the measured ones.", "threshold_shift_of_all_cells_V": {"mean": -1.216, "standard_error": 0.086, "cells": 121, "mean_from_the_stack_with_no_layer": -0.967}, "r2SCAN": {"vacuum_step_hafnia_less_silica_eV": -0.512, "slab_gap_eV": 2.821, "highest_filled_state_shares": {"O": 0.95, "Si": 0.0, "Hf": 0.05, "P": 0.0, "Po": 0.0}, "lowest_empty_state_shares": {"O": 0.44, "Si": 0.0, "Hf": 0.07, "P": 0.02, "Po": 0.48}, "threshold_shift_V": -1.874, "largest_force_left_eV_per_angstrom": 1.343, "dopants": {"P": {"effective_coordination_number": 3.92, "oxygen_bond_angstrom": 1.541, "share_of_its_oxygens_on_Si": 0.09, "share_of_its_oxygens_on_Hf": 0.74}, "Po": {"effective_coordination_number": 3.63, "oxygen_bond_angstrom": 2.098, "share_of_its_oxygens_on_Si": 0.0, "share_of_its_oxygens_on_Hf": 0.75}}, "Si_O_Si_bridges": 46, "oxygens_on_one_Si": 4, "O_O_bonds": 0}, "structure_from_the_learned_potentials": {"cell_angstrom": [10.5, 10.5, 30.0], "elements": "O Si Si Si O O O Si O O O Si Si O Si O Si Si Si O Si O O Si O O O Si Si O O O O O Si O O Si O O Si O O O O Si O O Si O O O O Si O Si O O O Si Si O O Si O O O O O O O O Hf O O Hf O O O O Hf O O Hf Hf O Hf O O O Hf O Hf O O O O O Hf O Hf O O O Hf O O Hf O O Hf Hf O O Hf O O O O Hf Hf O O O O Hf O Hf O O Hf O O O Hf O O O Hf O Hf O O Hf O O O O O O P O O O O P O P P Po Po O P O O O O O O P O", "tags": "111000111110010001101110010110011100010110000011001010110000011100100001212122111212211222111112212121112212111121222211221111222212112222221121111111111111111111111111111", "positions_angstrom": [[3.761, 6.396, 11.208], [4.18, 4.778, 11.226], [6.51, 7.232, 9.1], [1.159, 3.825, 5.902], [6.919, 7.622, 5.917], [6.469, 1.469, 6.139], [10.035, 4.12, 9.817], [8.837, 3.55, 10.786], [10.098, 0.033, 12.447], [7.731, 0.454, 11.16], [3.675, 9.303, 10.967], [8.874, 3.632, 6.227], [10.361, 4.846, 8.402], [4.402, 1.713, 13.634], [3.841, 4.795, 5.705], [1.033, 4.197, 7.488], [7.846, 0.888, 6.816], [7.14, 1.179, 9.803], [4.148, 0.045, 10.012], [4.77, 3.497, 5.306], [7.058, 5.657, 11.677], [9.876, 0.921, 9.924], [3.86, 7.805, 17.503], [8.081, 8.376, 6.801], [1.217, 0.791, 8.138], [8.349, 4.727, 11.76], [1.856, 8.238, 7.319], [6.093, 7.737, 13.789], [0.512, 10.466, 9.336], [8.982, 2.022, 6.52], [10.392, 9.069, 8.771], [4.648, 2.732, 15.978], [5.547, 8.065, 10.066], [5.025, 7.028, 14.84], [2.26, 1.358, 7.036], [3.602, 4.779, 7.304], [3.718, 9.927, 8.529], [9.248, 0.938, 11.433], [2.317, 4.683, 5.113], [7.596, 2.766, 9.998], [3.367, 2.062, 12.359], [7.567, 8.204, 8.36], [1.594, 2.268, 5.887], [10.159, 4.002, 5.275], [4.715, 6.122, 5.384], [6.066, 3.047, 6.19], [5.704, 4.764, 11.744], [5.632, 0.633, 9.723], [0.318, 7.854, 7.795], [0.245, 6.421, 8.568], [1.416, 10.187, 10.675], [8.157, 9.908, 6.26], [1.912, 1.418, 12.714], [4.162, 3.597, 8.247], [9.408, 2.476, 11.858], [4.452, 7.916, 11.246], [7.372, 3.883, 5.665], [3.384, 2.216, 7.848], [7.768, 0.681, 8.402], [3.17, 9.232, 7.152], [5.41, 7.195, 6.394], [4.054, 4.131, 9.746], [7.205, 6.202, 10.122], [1.215, 0.025, 12.268], [5.585, 6.609, 7.909], [2.811, 0.039, 6.259], [3.67, 1.351, 10.919], [9.612, 7.793, 6.674], [8.996, 4.578, 7.55], [4.389, 8.449, 6.462], [5.712, 3.369, 7.761], [5.027, 8.253, 12.689], [4.176, 10.498, 24.458], [4.374, 8.954, 20.63], [5.648, 10.499, 23.073], [2.943, 0.137, 20.66], [2.884, 8.755, 24.83], [8.168, 6.997, 22.879], [4.148, 6.411, 19.572], [9.631, 8.304, 21.318], [0.009, 5.161, 18.938], [8.172, 3.498, 22.88], [1.8, 8.855, 21.2], [4.176, 3.498, 24.461], [6.76, 5.251, 23.365], [6.36, 10.33, 19.731], [2.629, 7.016, 20.741], [5.643, 6.999, 23.071], [0.077, 1.748, 24.881], [0.077, 8.749, 24.884], [5.586, 1.748, 19.644], [9.672, 5.302, 20.764], [8.076, 3.675, 20.589], [6.892, 2.118, 21.153], [2.092, 5.174, 21.255], [2.923, 10.499, 22.873], [5.324, 8.747, 24.886], [4.082, 0.509, 18.797], [9.428, 3.498, 24.462], [2.922, 5.243, 16.36], [1.51, 5.252, 23.359], [1.682, 1.753, 21.08], [9.108, 1.43, 14.92], [4.161, 3.292, 19.029], [1.513, 1.75, 23.358], [0.392, 7.001, 23.068], [8.88, 7.759, 18.966], [6.763, 1.748, 23.366], [5.566, 5.903, 17.57], [1.758, 10.168, 19.045], [3.257, 7.003, 15.673], [8.384, 6.893, 20.816], [5.648, 3.499, 23.074], [7.027, 5.303, 21.215], [1.512, 8.751, 23.357], [0.397, 10.5, 23.068], [0.075, 5.25, 24.884], [5.322, 5.25, 24.887], [1.733, 9.392, 13.331], [2.798, 3.343, 20.649], [9.426, 6.999, 24.461], [8.174, 10.492, 22.881], [1.707, 4.007, 18.82], [9.563, 0.174, 19.804], [4.154, 0.306, 15.749], [0.108, 8.978, 19.787], [2.921, 3.501, 22.877], [9.431, 10.496, 24.46], [8.134, 5.251, 24.835], [8.137, 1.751, 24.836], [8.173, 10.179, 15.454], [2.881, 5.254, 24.83], [4.189, 1.782, 21.079], [8.332, 5.09, 18.722], [6.762, 8.749, 23.364], [2.916, 7.008, 22.875], [0.396, 3.501, 23.069], [2.884, 1.751, 24.83], [4.173, 7.0, 24.459], [5.325, 1.748, 24.887], [2.831, 0.037, 17.303], [5.924, 8.035, 18.859], [8.134, 8.748, 24.837], [3.116, 3.511, 17.303], [0.034, 8.849, 17.662], [8.285, 0.43, 17.3], [10.058, 6.394, 17.249], [2.167, 9.106, 15.838], [6.942, 2.984, 18.774], [9.71, 3.0, 19.519], [4.869, 6.963, 18.336], [2.127, 1.807, 17.023], [0.17, 3.438, 14.843], [9.182, 3.123, 16.894], [8.367, 8.232, 16.508], [5.834, 8.994, 20.13], [7.037, 6.705, 12.906], [9.431, 7.79, 17.474], [4.955, 1.456, 15.119], [9.91, 1.341, 18.213], [7.357, 4.223, 17.115], [1.083, 6.907, 19.499], [9.331, 2.951, 15.184], [6.419, 1.08, 15.105], [6.764, 8.346, 21.142], [10.257, 9.238, 14.905], [8.068, 3.792, 14.907], [6.971, 8.927, 14.403], [3.371, 3.692, 12.161], [1.157, 8.766, 14.667], [1.526, 7.27, 14.539]]}, "structure_after_r2SCAN": {"cell_angstrom": [10.5, 10.5, 30.0], "elements": "O Si Si Si O O O Si O O O Si Si O Si O Si Si Si O Si O O Si O O O Si Si O O O O O Si O O Si O O Si O O O O Si O O Si O O O O Si O Si O O O Si Si O O Si O O O O O O O O Hf O O Hf O O O O Hf O O Hf Hf O Hf O O O Hf O Hf O O O O O Hf O Hf O O O Hf O O Hf O O Hf Hf O O Hf O O O O Hf Hf O O O O Hf O Hf O O Hf O O O Hf O O O Hf O Hf O O Hf O O O O O O P O O O O P O P P Po Po O P O O O O O O P O", "tags": "111000111110010001101110010110011100010110000011001010110000011100100001212122111212211222111112212121112212111121222211221111222212112222221121111111111111111111111111111", "positions_angstrom": [[3.783, 6.264, 11.315], [4.235, 4.654, 11.251], [6.567, 7.154, 9.08], [1.159, 3.825, 5.902], [6.919, 7.622, 5.917], [6.469, 1.469, 6.139], [10.092, 4.072, 9.802], [8.934, 3.462, 10.793], [10.205, -0.084, 12.41], [7.836, 0.375, 11.201], [3.73, 9.174, 10.914], [8.874, 3.632, 6.227], [10.361, 4.846, 8.402], [4.638, 1.282, 13.34], [3.841, 4.795, 5.705], [1.033, 4.197, 7.488], [7.846, 0.888, 6.816], [7.203, 1.091, 9.854], [4.203, -0.064, 9.997], [4.77, 3.497, 5.306], [7.139, 5.561, 11.51], [9.923, 0.898, 9.922], [3.949, 7.018, 16.939], [8.081, 8.376, 6.801], [1.217, 0.791, 8.138], [8.41, 4.639, 11.738], [1.856, 8.238, 7.319], [6.121, 7.502, 13.669], [0.538, 10.446, 9.308], [8.982, 2.022, 6.52], [10.392, 9.069, 8.771], [4.537, 2.159, 15.673], [5.647, 7.852, 10.186], [5.172, 6.439, 14.485], [2.26, 1.358, 7.036], [3.602, 4.779, 7.304], [3.718, 9.927, 8.529], [9.35, 0.876, 11.445], [2.317, 4.683, 5.113], [7.663, 2.676, 10.059], [3.494, 1.842, 12.288], [7.567, 8.204, 8.36], [1.594, 2.268, 5.887], [10.159, 4.002, 5.275], [4.715, 6.122, 5.384], [6.066, 3.047, 6.19], [5.792, 4.661, 11.647], [5.722, 0.47, 9.819], [0.318, 7.854, 7.795], [0.245, 6.421, 8.568], [1.49, 10.112, 10.583], [8.157, 9.908, 6.26], [2.074, 1.144, 12.739], [4.162, 3.597, 8.247], [9.552, 2.411, 11.87], [4.475, 7.796, 11.293], [7.372, 3.883, 5.665], [3.384, 2.216, 7.848], [7.768, 0.681, 8.402], [3.17, 9.232, 7.152], [5.41, 7.195, 6.394], [4.028, 4.082, 9.758], [7.329, 6.025, 9.942], [1.313, -0.181, 12.184], [5.585, 6.609, 7.909], [2.811, 0.039, 6.259], [3.658, 1.274, 10.78], [9.612, 7.793, 6.674], [8.996, 4.578, 7.55], [4.389, 8.449, 6.462], [5.712, 3.369, 7.761], [4.979, 8.195, 12.752], [4.062, 9.519, 23.927], [4.378, 8.048, 20.136], [5.534, 9.52, 22.542], [2.902, -0.844, 20.15], [2.769, 7.776, 24.299], [8.054, 6.018, 22.348], [4.132, 5.525, 18.938], [9.612, 7.273, 20.772], [-0.175, 4.163, 18.473], [8.057, 2.519, 22.349], [1.776, 7.845, 20.643], [4.062, 2.519, 23.93], [6.646, 4.272, 22.833], [6.365, 9.473, 19.236], [2.615, 6.011, 20.194], [5.529, 6.02, 22.54], [-0.037, 0.769, 24.35], [-0.038, 7.77, 24.352], [5.47, 0.877, 19.075], [9.571, 4.388, 20.307], [7.929, 2.743, 20.197], [6.729, 1.188, 20.617], [2.065, 4.199, 20.708], [2.808, 9.52, 22.341], [5.21, 7.768, 24.355], [4.12, -0.496, 18.367], [9.314, 2.519, 23.93], [2.999, 4.58, 15.894], [1.395, 4.274, 22.828], [1.579, 0.751, 20.481], [9.713, 0.859, 15.021], [3.904, 2.325, 18.404], [1.399, 0.771, 22.826], [0.278, 6.023, 22.537], [8.845, 6.847, 18.418], [6.649, 0.769, 22.835], [5.729, 5.116, 17.013], [1.77, 9.201, 18.481], [3.302, 6.266, 15.109], [8.276, 5.954, 20.288], [5.534, 2.52, 22.543], [6.872, 4.372, 20.718], [1.398, 7.772, 22.825], [0.283, 9.521, 22.536], [-0.04, 4.271, 24.352], [5.207, 4.271, 24.356], [1.796, 8.985, 12.989], [2.685, 2.356, 20.099], [9.312, 6.02, 23.929], [8.06, 9.513, 22.349], [1.47, 2.979, 18.32], [9.698, -0.845, 19.535], [4.406, -0.327, 15.348], [0.134, 7.906, 19.265], [2.806, 2.522, 22.345], [9.317, 9.517, 23.929], [8.02, 4.272, 24.303], [8.023, 0.772, 24.304], [8.548, 9.51, 15.238], [2.766, 4.276, 24.299], [4.097, 0.857, 20.543], [8.16, 4.247, 18.365], [6.647, 7.77, 22.833], [2.802, 6.029, 22.343], [0.281, 2.522, 22.537], [2.77, 0.773, 24.298], [4.059, 6.022, 23.928], [5.21, 0.769, 24.355], [2.993, -0.914, 16.811], [5.952, 7.18, 18.352], [8.02, 7.769, 24.306], [2.698, 2.662, 16.671], [0.143, 7.751, 17.131], [8.547, -0.388, 17.07], [9.873, 5.369, 16.727], [2.272, 8.273, 15.35], [6.854, 2.095, 18.206], [9.62, 2.033, 19.386], [4.924, 6.118, 17.767], [2.11, 0.724, 16.556], [0.854, 2.794, 15.383], [9.443, 2.533, 16.94], [8.471, 7.412, 15.965], [5.828, 8.138, 19.624], [7.111, 6.713, 12.626], [9.439, 6.823, 16.953], [5.108, 0.959, 14.858], [10.131, 0.477, 18.153], [7.395, 3.414, 16.692], [1.063, 5.886, 18.967], [9.917, 2.357, 15.376], [6.624, 0.865, 14.963], [6.734, 7.458, 20.635], [10.354, 8.576, 14.496], [8.828, 3.235, 14.766], [6.968, 8.66, 14.376], [3.515, 3.499, 12.21], [1.242, 8.105, 14.17], [1.567, 6.641, 13.861]]}, "run_times": ["melt and quench of 2 cells with the learned potential PET-MAD, 64 runs (171 atoms): 2,550 to 6,141 s each on 4 vCPUs (AMD EPYC, Intel Xeon).", "r²SCAN relaxation, 126 runs (171 atoms): 370 to 3,231 s each on 16 vCPUs (AMD EPYC, Intel Xeon).", "HSE06 single point, 4 runs (171 atoms): 713 to 1,000 s each on 16 vCPUs (AMD EPYC)."]}